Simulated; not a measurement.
{"formula": "Sn5TeSe4", "space_group": "C2/m", "property": "band gap", "method": {"name": "HSE06, without phonons or spin–orbit coupling, but for the values that name the coupling", "program": "dft", "known_error": "In our tests HSE06 closed several narrow gaps, of up to 0.3 eV, and an optical one of 0.75 eV. A zero can also be false where the real crystal has a lower symmetry."}, "notes": ["The calculation keeps the crystal's symmetry, so it could miss a gap that needs orbitals or charges to order, or atoms to pair.", "The change that spin–orbit coupling makes to the gap is from HSE06 made self-consistent with it.", "A gap that the coupling opens usually lies between inverted bands.", "The remaining notes are on the crystal's structure and ground state.", "The ground state's two gaps alone don't show whether spin–orbit coupling has inverted the bands."], "caution": "The crystal's structure or ground state is in some doubt; see the notes after the results.", "values": {"band_gap_eV": 0.0, "band_gap_with_spin_orbit_eV": 0.14}, "measured": ["Measured on SnSe0.8Te0.2 (alloy, Pnma): optical gap 0.6 eV (298 K, Te content approximately 20%, near solubility limit)."], "structure": {"cell": {"a": 14.183, "b": 4.281, "c": 10.487, "beta": 119.41}, "sites": [["Sn", "2a", 0, 0, 0], ["Sn", "4i", 0.2036, 0, 0.8088], ["Sn", "4i", 0.3947, 0, 0.6088], ["Te", "2c", 0, 0, 0.5], ["Se", "4i", 0.2032, 0, 0.2926], ["Se", "4i", 0.4067, 0, 0.1067]], "relaxed_in": "r²SCAN+rVV10", "starting_structure": "a calculated one from the Alexandria database"}, "ground_state": {"method": "r²SCAN+rVV10", "program": "dft", "energy_above_hull_meV_per_atom": 40, "band_gap_eV": 0.0, "band_gap_with_spin_orbit_eV": 0.15, "magnetic_order": "none"}, "notes_on_the_results": {"notes": ["The bands touch, cross or nearly do, so any gap is under 0.05 eV.", "The band edges aren't followed once the gap has closed, so how far the bands overlap or have crossed is unknown.", "The remaining notes are on the crystal's structure and ground state.", "The ground state's bands, in r²SCAN+rVV10, touch or overlap only slightly, and that functional can close a real gap."]}, "run_times": {"this_property": ["HSE06 single point with band energies, 3 runs (10 atoms, 81 k-points): from 50 s (bands at 10 k-points) to 70 s (bands at 15 k-points) on 16 vCPUs (AMD EPYC), summing to 3.1 min.", "HSE06+SOC single point with band energies, 6 runs (10 atoms, 81 k-points): from 5.5 min (bands at 3 k-points) to 6.4 min (bands at 15 k-points) on 32 vCPUs (AMD EPYC), summing to 36 min.", "Together these used 20 vCPU-hours."]}}